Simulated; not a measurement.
{"formula": "Mg2MoO4", "space_group": "P4_122", "property": "phonon spectrum", "method": {"name": "harmonic phonons by finite displacements in r²SCAN+U", "program": "The DFT code for the forces and phonopy 4.13 for the interpolation, with our own scripts for the force constants and sums", "known_error": "In our tests of r²SCAN on magnetic insulators, mostly with a U, the highest optical frequency at Γ, without any longitudinal shift, was typically 1% from the measured one and at worst 35% (17 crystals), and the entropy, which lacks the spins' part, up to 22% too low (4)."}, "notes": ["The force constants are from frozen waves at 6 distinct wavevectors, on a superlattice that is at least 12 Å across.", "The LO–TO splitting is from Born charges and ε∞ found by perturbation theory with PBEsol+U, on the crystal as relaxed in PBEsol+U, with a U of 4.38 eV on Mo, so the longitudinal modes and the highest frequency are less sure than the rest.", "The optical frequencies at Γ are without the shift of the longitudinal modes.", "The sums over the modes are given whether or not the crystal survives to each temperature, and leave out anharmonicity, thermal expansion and the spins' part.", "An instability between the calculated wavevectors could be missed, as could a weak one to a uniform strain.", "The Debye temperature is that of a Debye spectrum with the same mean frequency, and can lie far from the usual one, which rests on the sound waves.", "The dispersion's lines are in the reciprocal axes of the conventional cell, and run from Γ up to the wave that doubles the primitive cell. A point with * is interpolated, which is least sure for the lowest branches, and can make a real mode imaginary. At ζ = 0 the longitudinal modes have their shift for that direction.", "The remaining notes are on the crystal's structure and ground state.", "The gap in r²SCAN+U may be too narrow, but a U on Mo or W can also open a gap in a crystal that is really a metal.", "r²SCAN+U can choose the wrong magnetic order, or give one to a crystal that really has none."], "caution": "The crystal's structure or ground state is in some doubt; see the notes after the results.", "structure": {"cell": {"a": 6.028, "c": 8.674}, "sites": [["Mg", "4a", 0, 0.2456, 0], ["Mg", "4c", 0.2453, 0.2453, 0.375], ["Mo", "4b", 0.5, 0.2466, 0], ["O", "8d", 0.0225, 0.2581, 0.7582], ["O", "8d", 0.2546, 0.4842, 0.9939]], "relaxed_in": "r²SCAN+U (U = 2.7 eV on Mo)", "starting_structure": "a calculated one from the Alexandria database"}, "values": {"has_imaginary_modes": false, "highest_frequency_cm-1": 739, "optical_frequencies_at_gamma_cm-1": [123, 127, 127, 130, 159, 159, 176, 176, 179, 191, 226, 229, 229, 240, 249, 252, 252, 264, 265, 268, 268, 269, 286, 286, 290, 337, 341, 341, 342, 345, 348, 348, 355, 365, 366, 366, 375, 384, 384, 386, 396, 411, 411, 411, 423, 423, 425, 434, 438, 438, 442, 442, 455, 456, 456, 459, 473, 475, 476, 514, 514, 534, 536, 547, 551, 551, 559, 566, 566, 574, 578, 578, 591, 602, 608, 633, 633, 658, 685, 685, 700], "highest_longitudinal_frequency_at_gamma_cm-1": 739, "frequencies_at_zone_boundary_cm-1": {"Z": [74, 74, 75, 75, 128, 128, 145, 145, 151, 151, 174, 174, 206, 206, 238, 238, 242, 242, 246, 246, 259, 259, 261, 261, 270, 270, 318, 318, 326, 326, 338, 338, 353, 353, 361, 361, 366, 366, 374, 374, 387, 387, 387, 387, 408, 408, 415, 415, 432, 432, 437, 437, 441, 441, 446, 446, 461, 461, 467, 467, 513, 513, 525, 525, 525, 525, 545, 545, 558, 558, 568, 568, 577, 577, 590, 590, 608, 608, 667, 667, 677, 677, 697, 697], "X": [84, 98, 109, 110, 127, 139, 145, 146, 173, 174, 180, 185, 206, 206, 223, 226, 239, 247, 247, 254, 280, 284, 284, 291, 296, 300, 313, 318, 321, 327, 330, 336, 338, 338, 348, 358, 358, 362, 376, 377, 379, 384, 390, 397, 401, 418, 420, 420, 423, 426, 433, 434, 441, 442, 443, 454, 458, 461, 463, 471, 477, 512, 518, 529, 531, 541, 546, 547, 549, 566, 568, 570, 574, 578, 583, 594, 609, 639, 644, 663, 674, 681, 720, 737], "R": [95, 95, 104, 104, 133, 133, 149, 149, 151, 151, 193, 193, 205, 205, 233, 233, 239, 239, 255, 255, 272, 272, 300, 300, 306, 306, 312, 312, 317, 317, 329, 329, 339, 339, 354, 354, 361, 361, 370, 370, 384, 384, 390, 390, 403, 403, 410, 410, 427, 427, 434, 434, 443, 443, 455, 455, 465, 465, 477, 477, 496, 496, 516, 516, 527, 527, 551, 551, 559, 559, 573, 573, 577, 577, 583, 583, 616, 616, 657, 657, 699, 699, 713, 713], "M": [120, 128, 128, 128, 132, 132, 145, 182, 183, 191, 193, 193, 206, 219, 245, 245, 251, 251, 257, 265, 274, 274, 282, 283, 298, 298, 313, 313, 317, 318, 328, 337, 337, 353, 353, 354, 362, 371, 379, 379, 387, 387, 402, 403, 404, 404, 406, 415, 415, 420, 421, 428, 436, 436, 443, 446, 455, 470, 472, 472, 492, 524, 527, 527, 532, 540, 540, 561, 562, 562, 567, 569, 582, 597, 598, 598, 616, 637, 637, 642, 678, 680, 680, 722], "A": [124, 124, 134, 134, 154, 154, 159, 159, 168, 168, 183, 183, 218, 218, 238, 238, 251, 251, 262, 262, 280, 280, 281, 281, 289, 289, 311, 311, 326, 326, 340, 340, 350, 350, 353, 353, 362, 362, 374, 374, 388, 388, 390, 390, 401, 401, 409, 409, 416, 416, 441, 441, 441, 441, 458, 458, 466, 466, 472, 472, 489, 489, 519, 519, 530, 530, 560, 560, 570, 570, 571, 571, 578, 578, 586, 586, 639, 639, 652, 652, 666, 666, 707, 707]}, "dispersion_cm-1": {"(ζ, 0, 0)": {"ζ = 0": [0, 0, 0, 123, 127, 127, 130, 159, 159, 176, 176, 179, 191, 226, 229, 230, 240, 249, 252, 253, 264, 265, 268, 268, 269, 286, 287, 290, 337, 341, 341, 342, 345, 348, 355, 362, 365, 366, 374, 375, 384, 386, 386, 396, 411, 411, 415, 423, 425, 434, 437, 438, 442, 443, 455, 456, 456, 459, 473, 475, 476, 490, 514, 523, 534, 536, 547, 551, 551, 559, 566, 573, 574, 578, 591, 602, 608, 625, 633, 658, 680, 685, 700, 739], "ζ = 1/4*": [45, 55, 103, 123, 125, 134, 149, 154, 158, 167, 173, 183, 196, 212, 227, 230, 237, 244, 255, 256, 263, 268, 274, 289, 291, 293, 300, 304, 315, 330, 338, 338, 347, 348, 358, 359, 362, 369, 375, 376, 380, 387, 390, 392, 400, 415, 420, 423, 426, 429, 435, 436, 438, 445, 450, 453, 458, 459, 468, 474, 474, 502, 520, 523, 530, 538, 546, 549, 554, 559, 569, 571, 573, 576, 591, 596, 610, 634, 635, 657, 681, 682, 709, 739], "ζ = 1/2": [84, 98, 109, 110, 127, 139, 145, 146, 173, 174, 180, 185, 206, 206, 223, 226, 239, 247, 247, 254, 280, 284, 284, 291, 296, 300, 313, 318, 321, 327, 330, 336, 338, 338, 348, 358, 358, 362, 376, 377, 379, 384, 390, 397, 401, 418, 420, 420, 423, 426, 433, 434, 441, 442, 443, 454, 458, 461, 463, 471, 477, 512, 518, 529, 531, 541, 546, 547, 549, 566, 568, 570, 574, 578, 583, 594, 609, 639, 644, 663, 674, 681, 720, 737]}, "(ζ, ζ, 0)": {"ζ = 0": [0, 0, 0, 123, 127, 127, 130, 159, 159, 176, 176, 179, 191, 226, 229, 230, 240, 249, 252, 253, 264, 265, 268, 268, 269, 286, 287, 290, 337, 341, 341, 342, 345, 348, 355, 362, 365, 366, 374, 375, 384, 386, 386, 396, 411, 411, 415, 423, 425, 434, 437, 438, 442, 443, 455, 456, 456, 459, 473, 475, 476, 490, 514, 523, 534, 536, 547, 551, 551, 559, 566, 573, 574, 578, 591, 602, 608, 625, 633, 658, 680, 685, 700, 739], "ζ = 1/4*": [76, 91, 125, 129, 132, 143, 153, 154, 161, 162, 172, 192, 201, 210, 221, 236, 236, 248, 256, 265, 266, 269, 270, 288, 291, 303, 304, 320, 320, 325, 331, 333, 342, 353, 354, 359, 362, 371, 372, 380, 386, 387, 390, 393, 403, 410, 411, 420, 426, 429, 431, 439, 440, 445, 447, 450, 453, 461, 463, 477, 488, 502, 520, 527, 527, 532, 550, 554, 557, 558, 568, 570, 573, 584, 594, 602, 606, 634, 636, 656, 676, 686, 704, 733], "ζ = 1/2": [120, 128, 128, 128, 132, 132, 145, 182, 183, 191, 193, 193, 206, 219, 245, 245, 251, 251, 257, 265, 274, 274, 282, 283, 298, 298, 313, 313, 317, 318, 328, 337, 337, 353, 353, 354, 362, 371, 379, 379, 387, 387, 402, 403, 404, 404, 406, 415, 415, 420, 421, 428, 436, 436, 443, 446, 455, 470, 472, 472, 492, 524, 527, 527, 532, 540, 540, 561, 562, 562, 567, 569, 582, 597, 598, 598, 616, 637, 637, 642, 678, 680, 680, 722]}, "(0, 0, ζ)": {"ζ = 0": [0, 0, 0, 123, 127, 127, 130, 159, 159, 176, 176, 179, 191, 227, 229, 229, 240, 249, 252, 252, 264, 267, 268, 268, 269, 286, 286, 290, 341, 341, 342, 344, 345, 348, 348, 355, 365, 366, 366, 375, 384, 384, 386, 396, 411, 411, 411, 423, 423, 425, 438, 438, 442, 443, 455, 456, 456, 459, 473, 475, 476, 514, 514, 534, 536, 537, 547, 551, 551, 566, 566, 569, 573, 578, 578, 591, 608, 633, 633, 658, 684, 685, 685, 700], "ζ = 1/4*": [38, 38, 67, 105, 107, 134, 141, 154, 157, 167, 174, 177, 196, 217, 231, 239, 242, 245, 248, 250, 257, 260, 264, 268, 268, 271, 308, 314, 326, 327, 341, 347, 351, 352, 354, 357, 363, 368, 371, 377, 382, 384, 391, 393, 402, 412, 418, 420, 422, 429, 437, 440, 440, 445, 447, 455, 457, 458, 468, 474, 492, 514, 520, 530, 530, 541, 541, 549, 552, 561, 568, 569, 574, 578, 584, 591, 607, 614, 658, 660, 676, 683, 692, 699], "ζ = 1/2": [74, 74, 75, 75, 128, 128, 145, 145, 151, 151, 174, 174, 206, 206, 238, 238, 242, 242, 246, 246, 259, 259, 261, 261, 270, 270, 318, 318, 326, 326, 338, 338, 353, 353, 361, 361, 366, 366, 374, 374, 387, 387, 387, 387, 408, 408, 415, 415, 432, 432, 437, 437, 441, 441, 446, 446, 461, 461, 467, 467, 513, 513, 525, 525, 525, 525, 545, 545, 558, 558, 568, 568, 577, 577, 590, 590, 608, 608, 667, 667, 677, 677, 697, 697]}}, "density_of_states": {"bin_width_cm-1": 40, "percent_of_modes": [0, 1, 3, 6, 4, 5, 7, 7, 8, 10, 9, 9, 3, 7, 8, 3, 3, 3, 1]}, "mean_frequency_cm-1": 390, "mean_frequency_by_element_cm-1": {"Mg": 337, "Mo": 237, "O": 455}, "debye_temperature_of_the_mean_frequency_K": 748, "widest_gap_cm-1": 0, "zero_point_energy_meV_per_atom": 72.5, "vibrational_free_energy_meV_per_atom": {"50 K": 72, "100 K": 72, "200 K": 66, "298 K": 53, "600 K": -21, "1000 K": -173}, "vibrational_entropy_J_per_K_mol_atoms": {"50 K": 0.5, "100 K": 2.6, "200 K": 9.1, "298 K": 15.6, "600 K": 30.3, "1000 K": 42.4}, "isochoric_heat_capacity_J_per_K_mol_atoms": {"50 K": 1.4, "100 K": 5.5, "200 K": 13.8, "298 K": 18.4, "600 K": 23.0, "1000 K": 24.2}, "isochoric_specific_heat_at_298_K_J_per_g_K": 0.618, "mean_on_site_force_constant_N_per_m": {"Mg": 182, "Mo": 443, "O": 215}, "rms_displacement_along_one_axis_at_298_K_Å": {"Mg": 0.072, "Mo": 0.06, "O": 0.073}, "rms_displacement_along_one_axis_at_0_K_Å": {"Mg": 0.049, "Mo": 0.032, "O": 0.053}, "rms_displacement_by_axis_at_298_K_Å": {"Mg": {"c": 0.075, "perpendicular to c": 0.071}, "Mo": {"c": 0.058, "perpendicular to c": 0.061}, "O": {"c": 0.074, "perpendicular to c": 0.072}}}, "ground_state": {"method": "r²SCAN+U", "program": "dft", "energy_above_hull_meV_per_atom": 30, "magnetic_order": "antiferromagnetic"}, "notes_on_the_results": {"notes": ["The zone's boundary is listed only where a wave doubles the cell. The softest mode there has 50% of its kinetic energy on Mo, 30% on O and 20% on Mg, and moves the atoms mostly perpendicular to c.", "The spectrum has no gap wider than 6 cm⁻¹.", "The forces are those of its calculated antiferromagnetic order at 0 K.", "The remaining notes are on the crystal's structure and ground state.", "A U works against bonds between atoms of Mo or W, and favours moments in their place. In this crystal, atoms of Mo or W have moments, and their polyhedra share edges or faces. Not all such neighbours really bond. But if these do, their moments, their couplings and the gap may be false, and a form with shorter bonds may be more stable. An oxide may also seem much more stable than it is: of 36 with such moments, the U lowered the energy above the hull in 28, and by over 100 meV per atom in 11."]}, "run_times": {"this_property": ["r²SCAN+U single point, 101 runs (spin-polarised): from 72 s (56 atoms, 64 k-points) to 8.1 min (112 atoms, 32 k-points) on 16 vCPUs, summing to 5.2 h.", "PBEsol+U single point, 3 runs (56 atoms, spin-polarised): from 16 s (3×3×3 k-mesh) to 39 s (54 k-points) on 16 vCPUs (AMD EPYC), summing to 71 s.", "PBEsol+U search for the lowest filling of the orbitals (56 atoms, 4 k-points, spin-polarised, light settings): 1.8 min on 16 vCPUs (AMD EPYC).", "PBEsol+U relaxation (56 atoms, 3×3×3 k-mesh, spin-polarised, 6 steps): 32 s on 16 vCPUs (AMD EPYC).", "PBEsol+U single point with band energies, 3 runs (56 atoms, 54 k-points, spin-polarised): from 56 s (bands at 9 k-points) to 2.8 min (bands at 53 k-points) on 16 vCPUs (AMD EPYC), summing to 5.2 min.", "PBEsol+U DFPT permittivity and Born charges with their ground state (56 atoms, 36 k-points, 144-point k-mesh for the field's response in a reduced basis, spin-polarised): 13 min on 32 vCPUs (AMD EPYC).", "phonopy, phonon spectrum and thermal properties from given force constants (28 atoms): 4 s on 4 vCPUs (AMD EPYC).", "phonopy, phonon density of states from given force constants (28 atoms): 2 s on 4 vCPUs (AMD EPYC).", "phonopy, phonon dispersion from given force constants (28 atoms): 2 s on 4 vCPUs (AMD EPYC).", "Together these used 93 vCPU-hours."]}}